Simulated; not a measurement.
{"material": "amorphous Hf₀.₆Al₀.₄O₁.₃₁N₀.₃₃ on 4H-SiC", "family": "amorphous insulators on GaN and silicon carbide", "design": {"channel": "4H-SiC", "host": "Hf", "guest": "Al", "share": 0.4, "nitrogen": 0.2}, "what": "one cell of amorphous Hf₀.₆Al₀.₄O₁.₃₁N₀.₃₃", "formula": "Al17Hf25N13O56", "method": "Quenched from the melt with the learned potential PET-MAD, which also gave the vibrations, and relaxed with its cell in r²SCAN (our DFT code). The gap with vibrations is from one snapshot, so its difference from the gap at rest is noisy. A gap is at Γ. It passes over one filled level for every 20 anions, and up to as many empty ones that are spread over fewer than ten atoms. The optical permittivity is from r²SCAN in VASP.", "check_against_measurements": {"summary": "Barriers for holes were compared with 18 photoemission values from three groups, mostly of simple oxides on GaN. A change of insulator within one group's values was 0.63 eV off, against 1.03 eV for predicting no change, but among the metal oxides alone it was hardly better than predicting no change. Barriers for electrons failed the same check (1.6 eV off, no better than no change), and oxynitrides, the interface's own dipole and the other properties are unchecked.", "properties": {"barrier for holes": {"bar": "missed, with an error in a change of 0.63 eV, where 0.5 was allowed and predicting no change gives 1.03", "least_change_taken_as_resolved": "0.65 eV"}}, "failed": {"barrier for electrons": "an error in a change of 1.63 eV, against a bar of 0.50 and 1.60 for predicting no change"}}, "known_limit": "Against 12 measured cases on GaN and SiC, ten of this method's conduction edges were within about 0.8 eV, as often high as low. MgO's was about 3 eV too low, and that of an oxide of Al and Ti 1.5 eV too high. So a change in the barrier for electrons between insulators was no better than predicting none.", "caveats": ["By our own rule, a cell is partly crystallised if its cations' strongest Bragg peak is over half a perfect crystal's. Glassy ones have 0.15 to 0.4 of it, and some lie between.", "The hybrid's gaps of these glasses can miss those of real films by about 2 eV either way. Silica's is 9.9 eV against a measured 8.9 (Afanas'ev and Stesmans, 2000), and MgO's barriers on GaN are 2.3 eV for holes and 0.1 for electrons, against a measured 1.2 and 2.8 (Supardan and colleagues, 2019)."], "quench_ps": 13.8, "partly_crystallised": false, "density_g_cm3": 6.91, "optical_permittivity_zz": 3.941, "gap_ev": {"r2scan": 3.658, "hse06": 4.567, "dielectric_dependent_pbe0": 5.354, "dielectric_dependent_pbe0_with_vibrations": 5.211}, "cations": {"Al": {"anions_around": 4.176, "median_bond_angstrom": 1.812}, "Hf": {"anions_around": 6.12, "median_bond_angstrom": 2.117}}, "largest_force_left_ev_angstrom": 0.032, "structure_from_learned_potential": {"lattice_angstrom": [[11.309, 0.0, 0.0], [0.0, 11.309, 0.0], [0.0, 0.0, 11.309]], "sites_fractional": [["O", 0.371, 0.2612, 0.5744], ["O", 0.9993, 0.6666, 0.1483], ["O", 0.8104, 0.8064, 0.5431], ["O", 0.9225, 0.4057, 0.7163], ["Hf", 0.3485, 0.9154, 0.4115], ["Hf", 0.1136, 0.0771, 0.2744], ["Al", 0.4294, 0.4958, 0.1954], ["Hf", 0.8896, 0.5111, 0.4085], ["O", 0.5899, 0.3212, 0.0203], ["O", 0.2083, 0.4956, 0.5114], ["N", 0.0078, 0.3802, 0.4739], ["Hf", 0.066, 0.4846, 0.6309], ["O", 0.4341, 0.1059, 0.9658], ["O", 0.4854, 0.642, 0.1554], ["O", 0.0542, 0.8058, 0.4213], ["Hf", 0.9116, 0.852, 0.1001], ["Al", 0.482, 0.8255, 0.668], ["O", 0.2927, 0.129, 0.7544], ["O", 0.2899, 0.7311, 0.398], ["Al", 0.6183, 0.4549, 0.9301], ["O", 0.6503, 0.1625, 0.8434], ["Al", 0.0048, 0.1159, 0.9796], ["O", 0.0741, 0.8917, 0.1945], ["Hf", 0.6576, 0.6323, 0.2169], ["O", 0.4085, 0.8301, 0.9265], ["O", 0.984, 0.2458, 0.8894], ["Al", 0.7004, 0.1143, 0.7116], ["O", 0.8596, 0.3566, 0.0464], ["O", 0.4926, 0.5466, 0.9089], ["N", 0.579, 0.4612, 0.259], ["O", 0.0334, 0.9263, 0.6397], ["O", 0.2016, 0.867, 0.7906], ["N", 0.0544, 0.1607, 0.128], ["Al", 0.9002, 0.3832, 0.88], ["O", 0.1992, 0.2271, 0.3376], ["O", 0.2637, 0.9768, 0.0406], ["N", 0.0684, 0.1744, 0.6316], ["O", 0.9798, 0.5179, 0.9423], ["O", 0.5766, 0.2722, 0.396], ["Hf", 0.9854, 0.7648, 0.576], ["Hf", 0.1483, 0.4155, 0.3598], ["Hf", 0.3918, 0.2726, 0.3834], ["O", 0.7837, 0.7168, 0.1069], ["Hf", 0.3922, 0.6789, 0.0008], ["O", 0.5337, 0.6253, 0.499], ["O", 0.3612, 0.7274, 0.6616], ["O", 0.1708, 0.4015, 0.7543], ["N", 0.827, 0.9629, 0.201], ["Hf", 0.3572, 0.5932, 0.5336], ["N", 0.706, 0.0348, 0.3908], ["Hf", 0.3174, 0.9851, 0.8656], ["Al", 0.7718, 0.8449, 0.6955], ["Hf", 0.7007, 0.3559, 0.1684], ["O", 0.4365, 0.9576, 0.7292], ["O", 0.6063, 0.4029, 0.6316], ["O", 0.2347, 0.3027, 0.9481], ["O", 0.6296, 0.7827, 0.6767], ["Hf", 0.8722, 0.5533, 0.0863], ["Al", 0.5312, 0.2174, 0.9112], ["O", 0.7415, 0.4189, 0.8351], ["Hf", 0.4028, 0.0502, 0.1344], ["Hf", 0.1131, 0.6372, 0.9979], ["Al", 0.2369, 0.7189, 0.7574], ["O", 0.9016, 0.7827, 0.7581], ["N", 0.238, 0.7122, 0.1202], ["O", 0.0786, 0.3871, 0.1848], ["Hf", 0.649, 0.763, 0.4786], ["O", 0.7906, 0.2252, 0.6447], ["N", 0.312, 0.4226, 0.2797], ["O", 0.5773, 0.116, 0.6079], ["Hf", 0.1416, 0.2252, 0.7873], ["Al", 0.6748, 0.943, 0.2592], ["O", 0.4914, 0.8607, 0.5101], ["O", 0.4574, 0.3217, 0.8124], ["Al", 0.1761, 0.8576, 0.0771], ["O", 0.3742, 0.4977, 0.6896], ["O", 0.0599, 0.5717, 0.3428], ["O", 0.3803, 0.2156, 0.189], ["Hf", 0.9346, 0.2292, 0.5351], ["Al", 0.0892, 0.0368, 0.5494], ["Hf", 0.1358, 0.7211, 0.292], ["Al", 0.8409, 0.079, 0.3145], ["Al", 0.4568, 0.3699, 0.6538], ["Al", 0.5921, 0.1219, 0.4486], ["O", 0.635, 0.794, 0.302], ["O", 0.2409, 0.9919, 0.5267], ["N", 0.8232, 0.4807, 0.24], ["Hf", 0.2428, 0.319, 0.1263], ["Al", 0.7589, 0.3794, 0.6746], ["O", 0.2753, 0.9819, 0.2635], ["N", 0.9871, 0.0907, 0.4095], ["Hf", 0.0172, 0.9067, 0.8243], ["N", 0.4305, 0.0851, 0.4215], ["N", 0.2555, 0.6178, 0.8847], ["O", 0.9339, 0.5952, 0.5597], ["O", 0.7253, 0.6116, 0.3982], ["Al", 0.9541, 0.2891, 0.1583], ["O", 0.1203, 0.6625, 0.6673], ["O", 0.7856, 0.9902, 0.7242], ["O", 0.3463, 0.4598, 0.0601], ["O", 0.8285, 0.231, 0.2432], ["Hf", 0.6113, 0.4577, 0.4488], ["O", 0.546, 0.9763, 0.1801], ["O", 0.7793, 0.4074, 0.5053], ["Hf", 0.3272, 0.4449, 0.8646], ["Hf", 0.3977, 0.0911, 0.609], ["O", 0.1157, 0.0617, 0.8793], ["O", 0.9202, 0.9834, 0.9653], ["O", 0.6923, 0.5207, 0.0544], ["O", 0.435, 0.4343, 0.4767], ["N", 0.0629, 0.8014, 0.9658]]}, "structure_after_r2scan": {"lattice_angstrom": [[11.206, 0.054, -0.303], [0.054, 11.335, 0.041], [-0.303, 0.041, 11.358]], "sites_fractional": [["O", 0.3777, 0.2592, 0.5804], ["O", 0.9964, 0.6731, 0.1424], ["O", 0.8074, 0.8082, 0.5421], ["O", 0.9214, 0.4141, 0.7174], ["Hf", 0.3447, 0.917, 0.4134], ["Hf", 0.1159, 0.0788, 0.2773], ["Al", 0.4271, 0.4975, 0.2004], ["Hf", 0.8867, 0.5082, 0.4066], ["O", 0.5942, 0.3161, 0.0185], ["O", 0.2071, 0.495, 0.5107], ["N", 0.0088, 0.3784, 0.4735], ["Hf", 0.0673, 0.4845, 0.6274], ["O", 0.4365, 0.1038, 0.9672], ["O", 0.485, 0.6426, 0.1619], ["O", 0.0463, 0.802, 0.4137], ["Hf", 0.9057, 0.8588, 0.0965], ["Al", 0.4859, 0.8232, 0.6699], ["O", 0.2909, 0.1249, 0.7527], ["O", 0.2857, 0.7309, 0.3998], ["Al", 0.6134, 0.4484, 0.924], ["O", 0.6515, 0.148, 0.8473], ["Al", 0.0065, 0.119, 0.9772], ["O", 0.0737, 0.8941, 0.1931], ["Hf", 0.6616, 0.6326, 0.2183], ["O", 0.4117, 0.8247, 0.9252], ["O", 0.9858, 0.2508, 0.8894], ["Al", 0.7118, 0.1074, 0.7205], ["O", 0.8615, 0.3629, 0.0453], ["O", 0.4875, 0.5456, 0.911], ["N", 0.5804, 0.456, 0.2596], ["O", 0.0299, 0.9285, 0.6329], ["O", 0.1967, 0.8666, 0.7898], ["N", 0.0579, 0.1619, 0.1275], ["Al", 0.9023, 0.3886, 0.8816], ["O", 0.1996, 0.2273, 0.3455], ["O", 0.2677, 0.9707, 0.0368], ["N", 0.0586, 0.1766, 0.632], ["O", 0.9764, 0.5234, 0.9413], ["O", 0.5724, 0.2699, 0.4085], ["Hf", 0.9883, 0.7662, 0.57], ["Hf", 0.1464, 0.4138, 0.3596], ["Hf", 0.3898, 0.272, 0.3886], ["O", 0.7759, 0.7217, 0.1034], ["Hf", 0.3911, 0.677, 0.0029], ["O", 0.5316, 0.6203, 0.5036], ["O", 0.3632, 0.7281, 0.6642], ["O", 0.1739, 0.398, 0.7507], ["N", 0.8257, 0.9652, 0.2008], ["Hf", 0.3544, 0.5952, 0.5358], ["N", 0.7118, 0.0472, 0.3867], ["Hf", 0.3187, 0.9794, 0.864], ["Al", 0.7785, 0.84, 0.6938], ["Hf", 0.7021, 0.3624, 0.165], ["O", 0.4376, 0.953, 0.7312], ["O", 0.6102, 0.4023, 0.6326], ["O", 0.241, 0.3017, 0.9475], ["O", 0.6353, 0.7805, 0.6813], ["Hf", 0.8671, 0.5602, 0.0792], ["Al", 0.5356, 0.2103, 0.9119], ["O", 0.741, 0.4155, 0.8365], ["Hf", 0.401, 0.0521, 0.1336], ["Hf", 0.1099, 0.6452, 0.9931], ["Al", 0.2386, 0.7213, 0.7555], ["O", 0.9116, 0.7741, 0.7521], ["N", 0.2371, 0.7128, 0.1194], ["O", 0.0778, 0.3887, 0.1821], ["Hf", 0.6453, 0.7552, 0.4808], ["O", 0.7942, 0.2214, 0.6537], ["N", 0.3099, 0.4238, 0.2806], ["O", 0.5869, 0.1008, 0.6126], ["Hf", 0.1416, 0.223, 0.7868], ["Al", 0.6781, 0.9437, 0.264], ["O", 0.4919, 0.8558, 0.5113], ["O", 0.4678, 0.3257, 0.8153], ["Al", 0.174, 0.8606, 0.0787], ["O", 0.3746, 0.4987, 0.6913], ["O", 0.0541, 0.5692, 0.3385], ["O", 0.3743, 0.2142, 0.1927], ["Hf", 0.9231, 0.2314, 0.5277], ["Al", 0.0849, 0.0414, 0.5481], ["Hf", 0.1285, 0.719, 0.2879], ["Al", 0.8434, 0.0848, 0.309], ["Al", 0.4595, 0.3735, 0.6557], ["Al", 0.5943, 0.1183, 0.4548], ["O", 0.644, 0.7945, 0.3075], ["O", 0.2365, 0.995, 0.5222], ["N", 0.8195, 0.4957, 0.234], ["Hf", 0.2422, 0.3246, 0.1244], ["Al", 0.7622, 0.3755, 0.6788], ["O", 0.2766, 0.983, 0.261], ["N", 0.9894, 0.0943, 0.4061], ["Hf", 0.0066, 0.9146, 0.8194], ["N", 0.4304, 0.0819, 0.4286], ["N", 0.2498, 0.6182, 0.8831], ["O", 0.9333, 0.597, 0.5517], ["O", 0.7198, 0.6041, 0.4031], ["Al", 0.957, 0.2893, 0.1532], ["O", 0.126, 0.662, 0.6577], ["O", 0.8053, 0.9827, 0.7363], ["O", 0.3437, 0.4643, 0.0621], ["O", 0.835, 0.2389, 0.2408], ["Hf", 0.6087, 0.4529, 0.4509], ["O", 0.543, 0.9739, 0.1854], ["O", 0.7821, 0.3947, 0.5015], ["Hf", 0.3269, 0.446, 0.8644], ["Hf", 0.4018, 0.0897, 0.6126], ["O", 0.1138, 0.0637, 0.8786], ["O", 0.9169, 0.9914, 0.9651], ["O", 0.6854, 0.5206, 0.05], ["O", 0.4317, 0.4335, 0.4811], ["N", 0.0574, 0.8099, 0.9639]]}, "run_times": ["r²SCAN and HSE06 on the channel's crystal in our DFT code (8 atoms): 8 s on 16 vCPUs (Intel Xeon).", "melt, quench and vibrations of the glass with PET-MAD, 6 runs (111 atoms): 2,793 to 2,860 s each on 4 vCPUs (AMD EPYC).", "r²SCAN relaxation of the glass in our DFT code, 6 runs (111 atoms): 184 to 657 s each on 16 vCPUs (Intel Xeon).", "levels of the glass in our DFT code, once with HSE06 and twice with dielectric-dependent PBE0, 6 runs (111 atoms): 548 to 743 s each on 16 vCPUs (Intel Xeon).", "melt and quench of the insulator on the channel with PET-MAD, 10 runs (284 atoms): 650 to 2,319 s each on 16 vCPUs (AMD EPYC, Intel Xeon).", "r²SCAN relaxation of the stack in our DFT code, 10 runs (380 atoms): 240 to 732 s each on 16 vCPUs (Intel Xeon)."]}